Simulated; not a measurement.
{"series": "Hf(CH3)2Cp2* + H* → Hf(CH3)Cp2* + CH4* (Cp is cyclopentadienyl, C5H5), on the clean faces of conductors", "what_changes": "the face", "about": "These values are gathered from the members' own records, and the series may have further members that aren't given here. A pair of members is compared in the methods that have both. The methods disagree on it if two put it in opposite orders, each by more than any stated margin, and it's otherwise too close to tell if one is within that margin. Signs are counted likewise. A percentage is null where the mean size is within the margin. Agreement between methods doesn't show that they're right.", "quantities": [{"quantity": "the reaction's energy, in eV", "methods_and_checks": ["Plane-wave PAW DFT. rev-vdW-DF2 made the structures and vibrations, from starts that learned potentials proposed, and r²SCAN+rVV10, optB88-vdW and RPBE are single points on those structures. optB88-vdW is close kin to rev-vdW-DF2, so their agreement shows little, and RPBE has no dispersion, so it binds large fragments too weakly. A star marks what is adsorbed. Each fragment is alone in its cell on a clean face, where a film that grows is crowded and rough. Energies are electronic, with no zero-point energy unless they say so. Against 9 binding energies of H, O and small molecules on Ru, Rh and Ir, derived from measurements, the mean absolute error was 0.33 eV (29% of the mean size) in rev-vdW-DF2, 0.49 (43%) in r²SCAN+rVV10, 0.33 (29%) in optB88-vdW and 0.29 (25%) in RPBE. In rev-vdW-DF2, all of them were too strong. RPBE's error is mostly that of NH₃ and two alkanes, which it binds too weakly or not at all. In rev-vdW-DF2, 7 differences between them of over 0.2 eV (0.61 on average) were 25% off, and 100% had the right sign. So rev-vdW-DF2 missed our pass mark (0.2 eV and 25%, with differences under 50% off and 85% right in sign). Trends between faces are barely tested. No measured case had a halogen, a precursor or a large ligand, or was on Mo or a compound. In all 26 whole reactions that were checked against tabulated enthalpies (of metal halides, carbonyls and RuO₄), all four methods put the way from the gaseous precursor to the film too far uphill, by a mean 1.6 to 1.9 eV a molecule (47% to 57% of the mean size). Their spread doesn't show this error, and how it's shared among the steps is unknown."], "members": [{"member": "HfN(100)", "note": "Hf(CH3)2Cp2* is taken as it lands from the gas, with no full bond from its Hf to the slab. A form with one may be much lower, and may be the one in which it lands on another face. ", "r²SCAN+rVV10": -0.59, "optB88-vdW": -0.47, "RPBE": 0.4}, {"member": "HfSi(210)", "note": "Hf(CH3)2Cp2* is taken as it lands from the gas, with no full bond from its Hf to the slab. A form with one may be much lower, and may be the one in which it lands on another face.", "rev-vdW-DF2": -0.89, "r²SCAN+rVV10": -0.87, "optB88-vdW": -0.76, "RPBE": -0.17}]}, {"quantity": "the barrier, as the rise from the reactants to the highest of them, the top and the products, in eV", "methods_and_checks": ["Plane-wave PAW DFT. rev-vdW-DF2 made the structures and vibrations, from starts that learned potentials proposed, and r²SCAN+rVV10, optB88-vdW and RPBE are single points on those structures. optB88-vdW is close kin to rev-vdW-DF2, so their agreement shows little, and RPBE has no dispersion, so it binds large fragments too weakly. A star marks what is adsorbed. Each fragment is alone in its cell on a clean face, where a film that grows is crowded and rough. Energies are electronic, with no zero-point energy unless they say so. Against 15 barriers of small molecules on Ru, Rh, Ir and NiAl, derived from measurements (three are those of functionals that match molecular beams, one of them RPBE), the mean absolute error was 0.41 eV (46% of the mean size) in rev-vdW-DF2, 0.50 (55%) in r²SCAN+rVV10, 0.35 (39%) in optB88-vdW and 0.16 (18%) in RPBE. On average rev-vdW-DF2 put the 7 from the gas 0.56 eV (77%) too low, the 5 splittings on the surface 0.29 eV (31%) too low and the 3 recombinations 0.28 eV (22%) too high. In rev-vdW-DF2, 29 differences between them of over 0.2 eV (0.87 on average) were 58% off, and 86% had the right sign. So rev-vdW-DF2 missed our pass mark (0.2 eV and 25%, with differences under 50% off and 85% right in sign). RPBE met it. Trends between faces are barely tested. No measured case had a halogen, a precursor or a large ligand, or was on Mo or a silicide. In all 26 whole reactions that were checked against tabulated enthalpies (of metal halides, carbonyls and RuO₄), all four methods put the way from the gaseous precursor to the film too far uphill, by a mean 1.6 to 1.9 eV a molecule (47% to 57% of the mean size). Their spread doesn't show this error, and how it's shared among the steps is unknown."], "members": [{"member": "HfN(100)", "note": "Further bonds part past its top. Hf(CH3)2Cp2* is taken as it lands from the gas, with no full bond from its Hf to the slab. A form with one may be much lower, and may be the one in which it lands on another face. ", "rev-vdW-DF2": 1.83, "r²SCAN+rVV10": 1.92, "optB88-vdW": 1.84, "RPBE": 2.12}, {"member": "HfSi(210)", "note": "Hf(CH3)2Cp2* is taken as it lands from the gas, with no full bond from its Hf to the slab. A form with one may be much lower, and may be the one in which it lands on another face. ", "rev-vdW-DF2": 1.51, "r²SCAN+rVV10": 1.59, "optB88-vdW": 1.58, "RPBE": 1.51}], "agreement": {"margin": 0.05, "all methods but RPBE": {"on_each_member's_sign": {"agree": 2, "disagree": 0}, "on_each_pair's_order": {"agree": 1, "disagree": 0}}, "all methods": {"on_each_member's_sign": {"agree": 2, "disagree": 0}, "on_each_pair's_order": {"agree": 1, "disagree": 0}}, "r²SCAN+rVV10 against rev-vdW-DF2": {"on_each_member's_sign": {"agree": 2, "disagree": 0}, "on_each_pair's_order": {"agree": 1, "disagree": 0}, "mean_difference": 0.085, "mean_absolute_difference_as_percent_of_the_mean_size": 5.1, "mean_absolute_difference_in_changes_between_members_as_percent_of_their_mean_size": 3.1}, "optB88-vdW against rev-vdW-DF2": {"on_each_member's_sign": {"agree": 2, "disagree": 0}, "on_each_pair's_order": {"agree": 1, "disagree": 0}, "mean_difference": 0.04, "mean_absolute_difference_as_percent_of_the_mean_size": 2.4, "mean_absolute_difference_in_changes_between_members_as_percent_of_their_mean_size": 18.8}, "RPBE against rev-vdW-DF2": {"on_each_member's_sign": {"agree": 2, "disagree": 0}, "on_each_pair's_order": {"agree": 1, "disagree": 0}, "mean_difference": 0.145, "mean_absolute_difference_as_percent_of_the_mean_size": 8.7, "mean_absolute_difference_in_changes_between_members_as_percent_of_their_mean_size": 90.6}}}]}